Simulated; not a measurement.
{"film": "amorphous In–Si oxide (In:Si = 14:1)", "defect": "an oxygen vacancy", "series": "Oxygen vacancies in amorphous In–Si oxide (In:Si = 14:1), from site to site", "method": "Plane-wave PAW DFT in our DFT code, at the one k-point (¼, ¼, ¼) and at the film's own fixed lattice. r²SCAN found the structures, with the middle of a smooth cutoff at 330 eV in the searches and then at 540 eV. HSE06, DD-PBE0 and HISS are single points at those structures, at 510 eV. DD-PBE0 has 1/ε∞ = 0.252 of exact exchange, by the film's calculated ε∞, and HISS is a double range-separated hybrid. An even number of electrons was relaxed without spin, and then tested for a lower magnetic state in r²SCAN, but in the hybrids only at saddles with a narrow gap. \"HSE06, relaxed\" is no single point, but has each structure converged again in HSE06. At each charge DFT relaxed starting structures about the site, and for a full shell that stayed there a learned potential proposed more. The lowest form at the site was taken, which needn't be the lowest in the cell. Where hops were searched, it then settled, step by step, into any lower minimum that it reaches with its electrons kept, either over less than 0.2 eV or, if that minimum is no hop away, by a way no higher than its lowest hop. Values are for the settled form unless they say otherwise. A vacancy lies at that O site of the perfect film which is left over when all O are matched to those by the least movement, so it can move while trapped electrons stay on some of the same metals. An ionised one often settles at another site, and its main level then includes that move. Annealing, which wasn't done, would let an ionised one find lower sites and the glass close up further about it, and so raise its levels. Where no other start held two electrons, some moved metals or an O by 1 to 3 Å to make room for them, and how fast such a form arises is unknown. A formation energy has the Fermi level at the conduction edge, counts O from ½O₂ and H from ½H₂ at rest, and has Kumagai and Oba's correction for a charge's images. A level (q/q′) is the Fermi level at which those charges tie. Levels are counted from the same method's conduction edge in the perfect cell, with its atoms at rest, so a negative one is in the gap and a positive one in the band. That edge is at Γ, from a 2×2×2 mesh. Electrons that spread over more than a quarter of the atoms are the band's, and give no value. Atoms' shares and charges, lengths and harmonic wavenumbers are r²SCAN's. A free energy adds the ideal gas and three modes for each atom that comes or goes, and no other change in the film's vibrations or edges. To see whether the glass itself had relaxed, each full shell's form was undone, with any missing O put back in the best of up to 25 holes. A form one hop away wasn't, and may include such a gain. It's the end of one of the lowest few hops, and others may end lower. A metal counts as bonded to O and to H within 2.65 and 2.45 Å for In and 2.15 and 1.95 Å for Si. A bond to O is broken or made if it passes that by 0.15 Å on both sides. Coordinates are in Å from the O, the vacant site, the H or the middle of two H.", "film's_making": "The film is modelled by 6 cubic and periodic cells of 152 atoms, with no surface and no hydrogen of their own. They're fully oxidised (In at +3, Si at +4), so no cation dopes them, and they have no carriers. A learned potential cooled each from a melt, at 30 K/ps from 1,900 to 700 K, at no pressure. Its cations began mixed at random, and cells so small can't show whether they would separate. 1 more of this film's cells was dropped for beginning to crystallise. r²SCAN relaxed the cells to zero pressure, though a cube keeps a shear stress, mostly of 1 to 2 GPa, and aged them: it put a vacancy (neutral, and +2) or a proton at each O, or a hydride beside each metal atom, relaxed, undid that and relaxed again, and kept forms that were over 0.04 eV lower with no O–O or metal–metal bond. A wider search can still find lower ones. A sputtered or ALD film isn't made so, and its structure may differ.", "known_errors": "A random sample of defects was repeated, across some tens of amorphous oxides of In or Sn with various other cations. At the same structures, 34 r²SCAN levels differed in VASP by 0.03 eV, and 70 formation energies by 0.05 (root mean squares; 2 and 4% of the gap). From each method's conduction edge, 136 levels lay on average 0.53 eV higher in r²SCAN than in the RPA with G₀W₀'s edge, and 0.38 higher in HSE06 (20 and 14% of G₀W₀'s gap). DD-PBE0's and HISS's differed from the RPA's by 2 and 4% of it (root mean squares), though their gaps are 19 and 23% wider. None of those was a one-electron level, or that of a hydroxyl's own search. The following tests are of the same methods in amorphous In–Ga–Zn oxides, and not in this film. At 34 sites r²SCAN's search was repeated with twice the effort and another seed. Of their 60 forms, 49 kept their energy within 0.05 eV. Seven came out lower, by up to 0.4 eV (about 30% of r²SCAN's gap), and four higher, by up to 0.75. Forms in five compositions were relaxed again in cells eight times as large, in r²SCAN at the lower cutoff and with no new search. Some bare vacancies then gave their electrons to the band, and fell by 0.4 to 1.5 eV (30% of r²SCAN's gap or more), so the small cell can hold forms that a film wouldn't. They were all three neutral ones whose filled level lay within 0.3 eV of the conduction edge, three of 13 from there to 0.7, and seven of nine at +1 within 0.6, but none of 13 deeper forms. With electrons kept at the defect, 39 levels moved by 0.05 eV (root mean square; 4% of that gap), and 81 formation energies by 0.06, but 20 others, in which more than five atoms move over 0.5 Å, by 0.18 (15%). Where the ionised vacancy barely stays at its site, how far it settles depends on the search. ", "lab_check": "Nothing that this method gives for defects in this film has been checked against measurements. Against six measured amorphous oxides with Sn or Mg, HSE06's gaps were on average 31% too narrow, and HISS's and DD-PBE0's 12 and 15% off (root mean squares). What follows is of the same method in oxides of In, Ga and Zn alone. We found no measured thermodynamic level or formation energy of this defect in an amorphous film, so those and their trends with composition are unchecked. In crystalline ZnO, each method makes the vacancy deep, with no stable +1 charge, as is observed. Its filled level's depth there was 32% (1.0 eV) less than its absorption peak's energy in HSE06, which misses our bar of 0.8 eV, and 9 to 11% less in DD-PBE0 and HISS. With no bar set, 53 neutral vacancies' filled levels in amorphous InGaZnO₄ were compared with the mean optical depths of states in two sorts of transistor, which were put down to vacancies only by comparison with DFT. On average HSE06's were 17 and 31% too shallow, DD-PBE0's 36 and 13% too deep, and HISS's within 15%. HSE06's gap of amorphous InGaZnO₄ is 21% under measured ones, and DD-PBE0's and HISS's are 8 to 9% over.", "cell": {"atoms": "In56 Si4 O92", "side_Å": 12.57, "film's_density_g/cm³": 6.66}, "site": "cell 3, site 74 (In4), an O that was chosen at random, apart from its cell's others", "that_O_in_the_perfect_film": {"its_metals_(and_how_many_O_each_has)": "In at 2.20 Å (6 O), In at 2.24 Å (6 O), In at 2.26 Å (6 O), In at 2.26 Å (6 O)", "Bader_charge_e": -1.32, "electron's_potential_energy_over_the_mean_at_O_eV": 0.33, "atoms_within_3.5_Å_xyz": "O 0.00 0.00 0.00; In -1.56 -1.30 0.85; In 1.71 -0.70 1.25; In -0.55 1.78 1.28; In 0.28 -1.48 -1.68; O 0.01 -1.61 2.18; O 2.21 -1.55 -0.78; O 1.09 1.00 2.42; In 0.63 2.09 -1.88; O 1.07 0.25 -2.69; O -2.82 -0.46 -0.63; O 0.95 2.82 0.09; O -2.35 0.31 2.06; O -1.06 -2.97 -0.57; O -1.41 2.09 -2.27"}, "cell's_gap_eV": {"r²SCAN": 1.12, "HSE06": 2.11, "DD-PBE0": 2.82, "HISS": 3.08, "HSE06, relaxed": 2.18}, "calculated_static_permittivity_in_the_correction": 15.2, "charges": [{"charge": "+2", "starting_structures": "28, of which 4 went to another place or bonding", "has_settled_at_another_O_site": {"its_metals_(and_how_many_O_each_has)": "In at 2.12 Å (6 O), In at 2.12 Å (6 O), In at 2.13 Å (6 O), In at 2.55 Å (7 O)", "Bader_charge_e": -1.28, "electron's_potential_energy_over_the_mean_at_O_eV": 0.2}, "from_the_chosen_site_Å": 4.29, "film's_change": {"furthest_move": "O by 3.14 Å", "move_over_0.5_Å": "4 O", "bonds_broken": "7 In–O", "bonds_made": "5 In–O"}, "atoms_within_3.5_Å_xyz": "O 1.31 -0.62 -0.82; In 1.68 1.41 -0.20; In 0.84 -1.78 1.10; In -2.29 -0.05 0.41; O 1.23 0.21 2.01; In 0.03 0.08 -2.45; O -1.87 -0.17 -1.57; O -1.30 -2.04 0.57; O 0.27 2.13 -1.63; O -1.49 0.63 2.26; O 0.85 3.00 0.94; O -0.24 -2.10 -2.61; In 0.30 1.97 2.81; O -2.34 2.50 -0.53", "formation_energy_eV": {"r²SCAN": 1.32, "HSE06": 1.18, "DD-PBE0": 1.82, "HISS": 2.1, "HSE06, relaxed": 1.22}, "of_which_the_images'_correction_in_r²SCAN_eV": 0.3, "formation_energy_at_the_chosen_site,_before_it_settles_eV": {"r²SCAN": 2.17, "HSE06": 2.27, "DD-PBE0": 2.92, "HISS": 3.46, "HSE06, relaxed": 2.3}, "to_add_for_a_free_energy_eV": {"for its O, against 0.2 bar of O₂": {"100 °C": -0.38}}}, {"charge": "+1", "starting_structures": "1, of which 1 gave electrons to the conduction band", "no_form": "r²SCAN found none here, and the hybrids weren't tried."}, {"charge": "0", "starting_structures": "57, of which 52 gave electrons to the conduction band and 5 went to another place or bonding", "no_form": "r²SCAN found none here, and the hybrids weren't tried."}], "level_(+2/0)_from_the_conduction_edge_eV": "None was found: in r²SCAN no starting structure held further electrons at the defect while that stayed at its site, so there it's a shallow donor.", "note_on_the_runs": "A run of rough relaxations has up to four, with the time of all and the steps of the longest.", "run_times": ["rough r²SCAN relaxations of a search, in our DFT code, 28 runs (151 to 152 atoms): 63 to 1,486 s each on 4 vCPUs (AMD EPYC, Intel Xeon).", "relaxations with a learned potential, and not DFT (151 atoms): 5 s on one shared H100.", "r²SCAN relaxation and single point, in our DFT code, 3 runs (151 to 152 atoms): 205 to 442 s each on 8 vCPUs (AMD EPYC, Intel Xeon).", "single points in HSE06, DD-PBE0, HISS, with the search for lower states, in our DFT code, 3 runs (151 to 152 atoms): 509 to 2,003 s each on 16 vCPUs (AMD EPYC, Intel Xeon).", "HSE06 relaxation and single point, in our DFT code, 3 runs (151 to 152 atoms): 285 to 930 s each on 16 vCPUs (AMD EPYC, Intel Xeon).", "the molecule O₂ in each method, in our DFT code (2 atoms): 72 s on one H200.", "r²SCAN force constants by finite differences, in our DFT code (152 atoms): 292 s on 8 vCPUs (Intel Xeon).", "single points in r²SCAN, HSE06, DD-PBE0, HISS, with the search for lower states, in our DFT code (152 atoms): 110 s on one H100.", "single points in HSE06, with the search for lower states, in our DFT code (152 atoms): 41 s on one H100."]}